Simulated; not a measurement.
{"formula": "Sr3Ti2O7", "space_group": "I4/mmm", "property": "relaxed structure and ground state", "method": {"name": "PBE+D3", "program": "dft", "in_general": "The crystal is relaxed with density functional theory in a plane-wave PAW code, using PBE+D3, with spin. That is PBE, a GGA functional, with the D3(BJ) correction for dispersion forces. DFT starts from a learned potential's guess (PET-MAD or PET-OMat) where that lies near the starting structure, and from the starting structure too where the guess goes far. A few collinear magnetic orders are tried wherever a moment survives, and the relaxation keeps the starting symmetry unless such an order lowers it. All this is at 0 K, for perfectly ordered crystals, without zero-point energy, spin–orbit coupling or a Hubbard U."}, "structure": {"cell": {"a": 3.904, "c": 20.315}, "sites": [["Sr", "2a", 0, 0, 0], ["Sr", "4e", 0, 0, 0.1845], ["Ti", "4e", 0, 0, 0.4022], ["O", "2b", 0, 0, 0.5], ["O", "4e", 0, 0, 0.3057], ["O", "8g", 0, 0.5, 0.0963]], "relaxed_in": "PBE+D3", "starting_structure": "a measured one from the Crystallography Open Database", "before_relaxation": {"space_group": "I4/mmm", "cell": {"a": 3.899, "c": 20.4}, "sites": [["Sr", "2a", 0, 0, 0], ["Sr", "4e", 0, 0, 0.185], ["Ti", "4e", 0, 0, 0.405], ["O", "2b", 0, 0, 0.5], ["O", "4e", 0, 0, 0.31], ["O", "8g", 0, 0.5, 0.095]]}}, "values": {"volume_Å3_per_atom": 12.9, "density_g_per_cm3": 5.05, "formation_energy_eV_per_atom": -3.187, "band_gap_eV": 1.95, "least_direct_gap_eV": 2.21, "magnetic_order": "none"}, "measured": ["Measured at an unlisted temperature: a = 3.899 Å and c = 20.400 Å (Roczniki Chemii 33, 239, 1959; COD 1530317). The relaxed volume is 0.2% smaller. In the measured cell, the relaxed fractional coordinates put every atom within 0.09 Å of its measured place."], "notes_on_the_results": {"notes": ["Relaxed Sr₃Ti₂O₇: space group I4/mmm, 12 atoms in the primitive cell, 12.90 Å³ per atom, 5.05 g/cm³", "Neighbours: Sr1 has 12 O at 2.76 Å [SrO₁₂ cuboctahedron]. Sr2 has 9 O (1 at 2.46, 4 at 2.65 and 4 at 2.77 Å). Ti has 6 O (4 at 1.95, 1 at 1.96 and 1 at 1.99 Å) [TiO₆ octahedron]. O1 has 2 Ti at 1.99 Å (180° apart) and 4 Sr at 2.76 Å. O2 has 1 Ti at 1.96 Å and 5 Sr (1 at 2.46 and 4 at 2.77 Å). O3 has 2 Ti at 1.95 Å (178° apart) and 4 Sr (2 at 2.65 and 2 at 2.76 Å). The shortest Sr–Ti distance is 3.28 Å, Sr–Sr 3.75 Å and Ti–Ti 3.90 Å.", "Formation energy: −3.187 eV per atom, from fcc Sr (space group Fm-3m), ω-Ti (space group P6/mmm; PBE+D3 puts this form 15 meV per atom lower than hcp Ti) and O₂ molecules.", "Magnetism: no moments survive from a start with parallel spins.", "Band gap (PBE+D3): 1.95 eV, indirect, from the zone-boundary point k = (0.5, 0.5, 0) to Γ. The least direct gap is 2.21 eV, at Γ. Here k is in the reciprocal axes of the conventional cell."]}, "run_times": {"this_calculation": ["PBE+D3 single point, 2 runs (12 atoms): 5 s (64 k-points, spin-polarised) and 6 s (256 k-points) on 4 vCPUs.", "PBE+D3 relaxation (12 atoms, 64 k-points, 5 steps): 6 s on 4 vCPUs (Intel Xeon).", "PBE+D3 single point with band energies, 2 runs (12 atoms, 64 k-points): 6 s (bands at 56 k-points) and 6 s (bands at 20 k-points) on 4 vCPUs (Intel Xeon).", "s-dftd3, D3 dispersion energies at several volumes (12 atoms): 1 s on 4 vCPUs (AMD EPYC).", "Together these used 2.0 vCPU-minutes."]}}